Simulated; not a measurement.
{"formula": "Mg2CdZnSe4", "space_group": "I-42m", "property": "point defect", "of": {"defect": "Li on Zn's site"}, "method": {"name": "r²SCAN+rVV10 supercell at one k-point, searched from several starting structures in PBEsol, corrected for its size, and set against HSE06's band edges", "program": "VASP 6.6.1, with our DFT code for the band edges and the permittivity, and pydefect 0.10.1 for the correction", "known_error": "Twenty-four acceptors' levels were 0.26 eV from measured ones on average, and mostly too deep, and localised holes were up to 0.8 eV too deep; formation energies were 0.5 eV off for Schottky and Frenkel pairs, nearly all in halides, and a like calculation of neutral oxygen vacancies was 0.8 eV off."}, "notes": ["Charges from +1 to −1 were calculated, in a supercell of 48 atoms whose images lie 11.0 Å apart. There, at one mean-value k-point, away from Γ, VASP relaxed nine defect structures with PBEsol, and then, with r²SCAN+rVV10, the best at each charge that the defect held. A relaxation stops, often at its first step in the second functional, once it is predicted to gain under 4 meV more in the first or 8 meV in the second, and that gain is counted. One that runs out of steps may have up to 50 meV left. The size correction (after Kumagai and Oba) uses a static permittivity of 7.9 to 8.1 by axis.", "The remaining notes are on the crystal's structure and ground state.", "The gap in r²SCAN+rVV10 is typically 20 to 30% too narrow, by our tests."], "caution": "Some of these results are doubtful; see the notes after them.", "structure": {"cell": {"a": 5.918, "c": 11.706}, "sites": [["Mg", "4d", 0, 0.5, 0.25], ["Cd", "2a", 0, 0, 0], ["Zn", "2b", 0, 0, 0.5], ["Se", "8i", 0.2359, 0.2359, 0.3755]], "relaxed_in": "r²SCAN+rVV10", "starting_structure": "a calculated one from the Alexandria database"}, "values": {"host_band_gap_eV": 2.71, "stable_charges": [1, 0, -1], "transition_levels": [{"charges": "+1/0", "above_valence_band_eV": null, "below_conduction_band_eV": null}, {"charges": "0/-1", "above_valence_band_eV": 0.61, "below_conduction_band_eV": 2.1, "kind": "hole localised at the defect"}], "formation_energy_with_fermi_level_at_valence_band_top_eV": {"+1": 1.02, "0": 1.05, "-1": 1.66}, "formation_energy_with_fermi_level_in_mid_gap_eV": 0.3, "growth_for_these_energies": {"favours_the_defect": "most", "chemical_potentials_from_elements_at_0_K_eV": {"Li": -2.1, "Zn": -1.59}, "in_equilibrium_with": ["the phases into which the crystal would decompose, in its place", "solid MgSe from the Materials Project", "solid ZnSe from the Materials Project", "solid Li₂Se from the Materials Project", "solid MgSe₂ from the Materials Project"]}, "unpaired_electrons": {"+1": 0, "0": 1, "-1": 0}, "capture_of_a_carrier": {"charge_before": 0, "captures": "electron", "zero_phonon_line_eV": 2.1, "relaxation_energy_eV": 0.59, "mean_phonon_energy_meV": 26, "huang_rhys_factor": 22.8, "classical_barrier_to_nonradiative_capture_eV": 0.97, "emission_peak_if_radiative_eV": 1.51, "emission_width_at_300_K_eV": 0.43}}, "ground_state": {"method": "r²SCAN+rVV10", "program": "our DFT code", "energy_above_hull_meV_per_atom": 20, "magnetic_order": "none"}, "notes_on_the_results": {"notes": ["Aligned by the mean electrostatic potential, HSE06's valence-band top lies 0.32 eV below r²SCAN+rVV10's, and its conduction-band bottom 0.17 eV above r²SCAN+rVV10's, whose gap is 2.22 eV with the supercell's settings. Unless it is said below, a deep level stays put while those edges move, so its depth changes by that edge's shift.", "The level (+1/0) isn't settled, since if the localised hole comes out too deep, it comes out too near the valence band. The crossing (+1/−1) doesn't depend on that, and lies 0.32 eV above the valence-band top. At the level (0/−1) the hole is localised on a single Se (one with 1 Cd, 1 Li and 2 Mg neighbours). Its energy is taken from the orbital that it empties, in the distorted cell with that orbital filled, since r²SCAN would spread it out, and moves with the valence-band top from r²SCAN to HSE06.", "At a charge of −1, it has 4 Se at 2.49 Å, where Zn had 4 Se at 2.45 Å. At a charge of +1, it has 4 Se at 2.39 to 2.54 Å, where Zn had 4 Se at 2.45 Å, and lies 0.5 Å off the site, and 2 Se atoms have moved 0.8 Å off their sites, and two Se have formed a bond of 2.43 Å. At a charge of 0 the defect has the localised hole. 64% of its orbital is on one Se, with 7% on another Se nearby. The first Se's bond to Li, of 2.50 Å, lengthens by 0.52 Å, its 2 bonds to Mg, of 2.51 Å, lengthen by 0.08 Å, and its bond to Cd, of 2.61 Å, lengthens by 0.08 Å. The Se moves 0.37 Å relative to those neighbours.", "These energies put the crystal 20 meV per atom above its competing phases of other formulas, which is within the functional's error, so it is taken as level with them, which narrows the chemical potentials' range or fixes them.", "At a charge of 0 the defect can capture an electron from the conduction-band bottom, which frees 2.10 eV. The atoms then move, by 4.3 amu^½ Å in mass-weighted distance, and give 0.59 eV to phonons, so the emission peaks at 1.51 eV. Of that relaxation, 0.12 eV is the correction for the cell's size, mostly for the ions' polarisation beyond it. The motion and its forces are only those within the cell. By the forces that set off that motion, the phonons' mean energy is 26 meV, and so the Huang–Rhys factor is 23. That makes the band 0.29 eV wide at half its height in the cold, and 0.43 eV at 300 K. The two states' parabolas cross 0.97 eV up, which is the classical barrier to capture without light. Any error in HSE06's gap passes into these energies. Stiff modes rule the phonons' mean energy, so the Huang–Rhys factor is a lower bound. In our tests in GaN, this method's emission peaks were 0.15 to 0.9 eV too low.", "These numbers aren't settled, and are only for information. Counted from the valence-band top, the runs put the level (+1/0) at 0.03 eV.", "With the Fermi level less than 1.06 eV below the conduction-band bottom its energy is below zero, so it would form until it had pushed the Fermi level back.", "The charge 0 is stable by only 0.29 eV, which is within this method's error, so it may not be stable at all. This Li has no valence electron left to give once the defect's charge is −1, so at +1 the further holes are on the host's atoms. Only the nearest neighbours are listed, so longer bonds may be left out. HSE06 often makes so wide a gap too narrow, by a few tenths of an eV or, in the widest, by over 2 eV, so levels may lie further from one edge or both than is given, and one just inside the true gap may be missed. The edges' error also passes into the formation energies of charged states, and of those with a shallow or localised carrier."]}, "run_times": {"this_property": ["Our DFT code, r²SCAN single point, 2 runs (8 atoms): 6 s (75 k-points) and 11 s (200 k-points) on 4 vCPUs.", "Our DFT code, r²SCAN single point with band energies, 3 runs (8 atoms): from 5 s (75 k-points, bands at 3 k-points) to 17 s (75 k-points, bands at 49 k-points) on 4 vCPUs, summing to 30 s.", "Our DFT code, HSE06 single point (8 atoms, 75 k-points): 55 s on 16 vCPUs (AMD EPYC).", "Our DFT code, r²SCAN DFPT Γ-point phonons, permittivity and Born charges with their ground state (8 atoms, 75 k-points, further k-points of its own for the field's response): 23 s on 16 vCPUs (AMD EPYC).", "pydefect, finite-size charge corrections, 12 runs: 2 to 4 s each on 4 vCPUs (AMD EPYC), summing to 28 s.", "Its runs, timed or not, include those on the perfect crystal, and any on an element, but not those behind its hull of competing phases."]}}